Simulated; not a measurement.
{"material": "amorphous In₆₈Ga₃₂ oxide", "family": "amorphous oxide semiconductors", "design": {"base": "In", "second": "Ga", "second_percent": 32, "third": null, "third_percent": 0, "fourth": null, "fourth_percent": 0}, "nominal_atomic_percent": {"Ga": 12.8, "In": 27.2, "O": 60.0}, "method": "One cell of this glass, which learned potentials quenched from the melt and DFT then relaxed. One cell's values scatter about the glass's. Springs kept the hot anions from pairing. So fast a quench leaves more disorder than a real glass has, and the composition may really crystallise or unmix. VASP then calculated the cells in r²SCAN+rVV10 at one k-point, without spin. A cell counts as relaxed if no force is over 0.15 eV/Å. A learned potential proposes how the ions follow a strain or a field, and directions in which it slides are pinned. That can leave one cell's modulus a fifth too high. The moduli are Voigt's averages, an upper bound. Neighbours are counted within 1.32 times the cation's usual distance to its three nearest anions, and their means are over the cations. The mean bond length averages each kind of bond's median. The formation energy is from the elements' crystals and molecules, whose runs had their own cutoff and k-meshes, with no correction. The electrons' responses are plain r²SCAN's. The spectrum is of independent electrons on a finer mesh, with the empty bands raised by HSE06's shift. Tauc's line is fitted where α is 30,000 to 200,000 per cm, and no gap is given where it ends well below the cells' lowest transitions. The index is at 633 nm, from ε∞ in a finite field, with that spectrum's dispersion.", "check_against_measurements": {"summary": "Against measurements on dense films and bulk glasses of oxides and oxynitrides, this method's mean error, and its root-mean-square error in a change, were: density 1% low and 5% (45 cases); Young's modulus 18% low and 21% (29 cases); index 1% high and 3% (34 cases); dielectric constant κ 3% low and 37% (76 cases); Tauc gap 13% low and 23% (31 cases, and 1 with no value). Over amorphous materials of all sorts, they were 1% high and 2% for 50 bond lengths, and 1% high and 13% for 53 coordination numbers. No formation energy or thermal conductivity was compared.", "properties": {"density": {"bar": "met", "least_change_taken_as_resolved": "12%"}, "Young's modulus": {"bar": "missed, with an error in a change of 21% (23% among films), against a bar of 11% and 64% for predicting no change", "least_change_taken_as_resolved": "26%"}, "refractive index": {"bar": "missed, with an error in a change of 4.1% among films, against a bar of 3.5% and 19% for predicting no change", "least_change_taken_as_resolved": "7%"}, "dielectric constant κ": {"bar": "missed, with an error in a change of 37% (45% among films), against a bar of 15% and 90% for predicting no change", "least_change_taken_as_resolved": "57%"}, "mean bond length": {"bar": "missed, with an error in a change of 2.7% among films, against a bar of 2% and 22% for predicting no change", "least_change_taken_as_resolved": "4%"}, "mean coordination number": {"bar": "missed, with an error in a change of 13% (15% among films), against a bar of 10% and 69% for predicting no change", "least_change_taken_as_resolved": "17%"}}}, "atoms_in_the_cell": {"Ga": 13, "In": 27, "O": 60}, "density_g_per_cm3": 6.461, "youngs_modulus_gpa": 100.154, "mean_coordination": 5.25, "mean_bond_length_angstrom": 2.088, "formation_energy_ev_per_atom": -1.849, "bulk_modulus_gpa": 92.292, "shear_modulus_gpa": 37.962, "failures": [], "structure_from_the_learned_potential": {"cubic_cell_side_angstrom": 10.908, "positions_angstrom": {"Ga": [[7.302, 0.611, 4.179], [9.858, 5.274, 9.79], [7.675, 10.851, 8.892], [0.864, 4.848, 7.5], [5.894, 8.773, 5.393], [4.964, 8.65, 8.649], [1.546, 0.873, 1.436], [3.423, 7.33, 3.64], [0.799, 2.075, 8.672], [8.851, 8.838, 3.416], [1.453, 3.918, 0.751], [5.683, 0.567, 6.902], [10.453, 10.314, 10.099]], "In": [[0.447, 1.053, 4.579], [3.652, 6.427, 6.966], [4.115, 0.288, 10.124], [6.404, 1.578, 1.041], [3.718, 6.803, 0.51], [9.486, 2.416, 0.157], [9.947, 6.4, 1.593], [4.629, 10.088, 2.328], [6.56, 6.651, 3.022], [1.243, 8.88, 1.833], [1.033, 7.656, 5.382], [1.652, 7.754, 9.283], [7.035, 8.557, 0.273], [6.763, 4.947, 0.324], [9.06, 8.048, 8.779], [3.696, 3.818, 9.466], [4.06, 4.005, 2.668], [2.435, 10.145, 7.127], [9.064, 2.584, 6.44], [8.936, 6.249, 5.381], [9.696, 9.96, 6.138], [8.557, 3.741, 3.254], [0.816, 4.371, 4.259], [3.334, 2.305, 6.186], [6.122, 3.798, 5.604], [6.78, 5.962, 8.005], [6.752, 2.812, 8.766]], "O": [[0.926, 9.872, 5.699], [8.008, 5.456, 1.884], [0.036, 9.07, 8.842], [6.037, 0.605, 2.86], [5.856, 6.822, 0.742], [5.789, 4.66, 9.378], [7.363, 8.532, 2.313], [5.682, 10.255, 0.426], [4.668, 8.705, 4.006], [5.756, 3.53, 1.545], [1.52, 7.28, 0.368], [3.251, 4.745, 0.4], [10.684, 3.4, 7.847], [10.065, 8.398, 2.067], [7.406, 5.077, 4.444], [3.825, 7.069, 9.232], [0.452, 2.31, 1.254], [1.776, 3.039, 9.968], [8.466, 4.031, 10.007], [9.861, 8.123, 4.992], [5.444, 5.555, 6.553], [1.991, 4.166, 2.559], [10.054, 5.49, 3.509], [7.307, 7.745, 4.753], [1.613, 7.657, 3.406], [3.97, 0.238, 6.139], [10.688, 4.74, 0.498], [3.441, 8.525, 1.709], [2.073, 7.919, 7.223], [4.443, 3.237, 4.542], [2.723, 4.521, 7.632], [0.333, 6.012, 8.824], [0.922, 10.359, 0.361], [3.38, 0.709, 1.191], [4.939, 2.163, 9.967], [8.919, 10.563, 4.118], [8.692, 6.493, 7.461], [7.603, 1.419, 10.204], [7.654, 3.975, 7.167], [10.329, 1.166, 9.547], [7.527, 2.318, 4.789], [8.316, 2.265, 1.829], [1.671, 2.651, 5.134], [8.997, 6.81, 10.48], [2.2, 1.243, 7.887], [8.367, 9.592, 7.61], [1.237, 10.898, 3.012], [5.776, 10.491, 8.565], [3.292, 9.626, 9.071], [0.225, 5.617, 5.934], [8.617, 9.783, 10.253], [6.532, 10.503, 5.547], [10.1, 2.926, 4.458], [4.539, 6.053, 2.873], [7.553, 1.257, 7.54], [5.213, 2.429, 7.144], [2.8, 6.309, 5.098], [6.626, 7.852, 9.16], [4.911, 8.265, 6.85], [10.325, 0.98, 6.419]]}}, "structure_relaxed_by_dft": {"cubic_cell_side_angstrom": 10.847, "positions_angstrom": {"Ga": [[7.284, 0.628, 4.129], [9.768, 5.146, 9.588], [7.64, 10.786, 8.873], [0.838, 4.863, 7.445], [5.807, 8.716, 5.383], [4.909, 8.6, 8.643], [1.587, 0.898, 1.461], [3.407, 7.15, 3.76], [0.787, 2.054, 8.613], [8.953, 8.896, 3.277], [1.442, 3.842, 0.73], [5.69, 0.56, 6.863], [10.424, 10.263, 10.097]], "In": [[0.388, 1.129, 4.514], [3.575, 6.358, 6.962], [4.066, 0.288, 10.094], [6.355, 1.572, 1.034], [3.711, 6.732, 0.581], [9.431, 2.401, 0.171], [10.056, 6.379, 1.447], [4.579, 10.041, 2.335], [6.549, 6.609, 3.013], [1.312, 8.855, 1.816], [0.943, 7.637, 5.357], [1.654, 7.705, 9.301], [7.008, 8.542, 0.317], [6.782, 4.979, 0.291], [9.059, 7.984, 8.754], [3.696, 3.781, 9.406], [4.051, 3.905, 2.589], [2.409, 10.057, 7.08], [8.996, 2.618, 6.4], [8.833, 6.239, 5.348], [9.598, 9.966, 6.102], [8.574, 3.766, 3.167], [0.889, 4.445, 4.248], [3.318, 2.243, 6.116], [6.075, 3.768, 5.539], [6.697, 5.97, 7.924], [6.722, 2.809, 8.73]], "O": [[0.864, 9.798, 5.694], [8.037, 5.469, 1.851], [0.075, 9.025, 8.829], [5.972, 0.616, 2.864], [5.855, 6.823, 0.797], [5.729, 4.672, 9.317], [7.366, 8.531, 2.381], [5.667, 10.222, 0.441], [4.581, 8.61, 3.971], [5.785, 3.547, 1.514], [1.379, 7.134, 0.461], [3.229, 4.703, 0.388], [10.559, 3.468, 7.947], [10.082, 8.428, 1.912], [7.39, 5.011, 4.38], [3.761, 7.007, 9.238], [0.412, 2.265, 1.308], [1.838, 2.888, 9.95], [8.343, 3.958, 9.918], [9.723, 8.12, 4.89], [5.355, 5.51, 6.481], [1.991, 4.086, 2.53], [10.117, 5.535, 3.391], [7.109, 7.549, 4.857], [1.683, 7.689, 3.437], [3.973, 0.186, 6.088], [10.599, 4.587, 0.369], [3.416, 8.607, 1.448], [2.024, 7.832, 7.178], [4.42, 3.153, 4.469], [2.67, 4.474, 7.613], [0.328, 6.042, 8.767], [1.028, 10.337, 0.335], [3.429, 0.818, 1.244], [4.939, 2.144, 9.935], [8.965, 10.611, 4.04], [8.647, 6.439, 7.445], [7.578, 1.386, 10.166], [7.588, 3.992, 7.115], [10.258, 1.153, 9.496], [7.494, 2.311, 4.782], [8.278, 2.2, 1.855], [1.624, 2.696, 5.172], [8.931, 6.688, 10.385], [2.17, 1.221, 7.792], [8.335, 9.523, 7.598], [1.283, 0.001, 3.041], [5.734, 10.429, 8.532], [3.235, 9.569, 9.042], [0.116, 5.629, 5.912], [8.597, 9.702, 10.241], [6.555, 10.411, 5.503], [10.052, 2.998, 4.446], [4.487, 5.985, 2.825], [7.52, 1.251, 7.497], [5.167, 2.42, 7.108], [2.664, 6.066, 5.091], [6.568, 7.806, 9.134], [4.797, 8.212, 6.836], [10.281, 1.037, 6.408]]}}, "run_times": ["melt and quench on the learned potential PET-MAD-S 1.6, 6 runs (100 atoms): 5,705 to 9,880 s each on 4 vCPUs (AMD EPYC, Intel Xeon).", "r²SCAN+rVV10 relaxation in VASP, 6 runs (100 atoms): 1,916 to 5,746 s each on 16 vCPUs (AMD EPYC, Intel Xeon).", "r²SCAN response to a field in VASP, 4 runs (100 atoms): 1,601 to 3,442 s each on 16 vCPUs (AMD EPYC, Intel Xeon).", "r²SCAN+rVV10 force constants in VASP, 4 runs (100 atoms): 1,294 to 2,213 s each on 16 vCPUs (AMD EPYC, Intel Xeon).", "r²SCAN+rVV10 elastic constants in VASP, 6 runs (100 atoms): 2,429 to 3,262 s each on 16 vCPUs (AMD EPYC, Intel Xeon).", "HSE06 levels in VASP, 4 runs (100 atoms): 284 to 384 s each on 16 vCPUs (AMD EPYC, Intel Xeon).", "r²SCAN optical spectrum in VASP, 4 runs (100 atoms): 1,127 to 3,348 s each on 16 vCPUs (AMD EPYC, Intel Xeon)."]}